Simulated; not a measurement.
{"formula": "ZrSi2O6", "space_group": "C2/c", "property": "point defect", "of": {"defect": "Zr vacancy"}, "method": {"name": "r²SCAN supercell at one k-point, searched from several starting structures in PBEsol, corrected for its size, and set against HSE06's band edges", "program": "VASP 6.6.1, with our DFT code for the band edges and the permittivity, and pydefect 0.10.1 for the correction"}, "notes": ["Charges from +2 to −4 were calculated, in a supercell of 72 atoms whose images lie 9.9 Å apart. There, at one mean-value k-point, away from Γ, VASP relaxed 56 defect structures with PBEsol, and then, with r²SCAN, the best at each charge that the defect held. A relaxation stops, often at its first step in the second functional, once it is predicted to gain under 4 meV more in the first or 8 meV in the second, and that gain is counted. One that runs out of steps may have up to 50 meV left. The size correction (after Kumagai and Oba) uses a static permittivity of 6.6 to 8.1 by axis.", "The remaining notes are on the crystal's structure and ground state.", "The gap in r²SCAN is typically 20 to 30% too narrow, by our tests."], "caution": "Some of these results are doubtful; see the notes after them.", "values": {"host_band_gap_eV": 6.79, "stable_charges": [2, 1, 0, -1, -2, -3, -4], "further_charges_may_be_stable": true, "transition_levels": [{"charges": "+2/+1", "above_valence_band_eV": 0.48, "below_conduction_band_eV": 6.3}, {"charges": "+1/0", "above_valence_band_eV": 1.14, "below_conduction_band_eV": 5.65}, {"charges": "0/-1", "above_valence_band_eV": 2.34, "below_conduction_band_eV": 4.45}, {"charges": "-1/-2", "above_valence_band_eV": 2.83, "below_conduction_band_eV": 3.96}, {"charges": "-2/-3", "above_valence_band_eV": 3.57, "below_conduction_band_eV": 3.22}, {"charges": "-3/-4", "above_valence_band_eV": 4.07, "below_conduction_band_eV": 2.72}], "formation_energy_with_fermi_level_at_valence_band_top_eV": {"+2": null, "+1": 6.29, "0": 7.42, "-1": 9.76, "-2": 12.59, "-3": 16.15, "-4": 20.22}, "formation_energy_with_fermi_level_in_mid_gap_eV": 5.8, "growth_for_these_energies": {"favours_the_defect": "most", "chemical_potentials_from_elements_at_0_K_eV": {"Zr": -9.27}, "in_equilibrium_with": ["the phases into which the crystal would decompose, in its place", "O₂ gas at 1000 K and 1 bar", "solid SiO₂ from the Materials Project", "solid ZrSiO₄ from the Materials Project"]}, "opposite_growth": {"chemical_potentials_from_elements_at_0_K_eV": {"Zr": -2.4}, "in_equilibrium_with": ["the phases into which the crystal would decompose, in its place", "elemental Si", "solid SiO₂ from the Materials Project", "solid ZrSiO₄ from the Materials Project"], "adds_to_formation_energy_eV": 6.86}, "unpaired_electrons": {"+2": 0, "+1": 1, "0": 0, "-1": 1, "-2": 0, "-3": 1, "-4": 0}, "capture_of_a_carrier": {"charge_before": -3, "captures": "hole", "zero_phonon_line_eV": 3.57, "relaxation_energy_eV": null, "mean_phonon_energy_meV": null, "huang_rhys_factor": null, "classical_barrier_to_nonradiative_capture_eV": null, "emission_peak_if_radiative_eV": null, "emission_width_at_300_K_eV": null}}, "structure": {"cell": {"a": 9.901, "b": 9.202, "c": 5.373, "beta": 109.2}, "sites": [["Zr", "4e", 0, 0.1175, 0.25], ["Si", "8f", 0.2011, 0.4208, 0.2432], ["O", "8f", 0.1228, 0.0643, 0.6418], ["O", "8f", 0.1447, 0.2553, 0.2124], ["O", "8f", 0.1442, 0.4998, 0.9595]], "relaxed_in": "r²SCAN", "starting_structure": "a calculated one from the Alexandria database"}, "ground_state": {"method": "r²SCAN", "program": "our DFT code", "energy_above_hull_meV_per_atom": 58, "magnetic_order": "none"}, "notes_on_the_results": {"notes": ["Aligned by the mean electrostatic potential, HSE06's valence-band top lies 0.82 eV below r²SCAN's, and its conduction-band bottom 0.38 eV above r²SCAN's, whose gap is 5.58 eV with the supercell's settings. Unless it is said below, a deep level stays put while those edges move, so its depth changes by that edge's shift.", "At a charge of −4, its 6 nearest O (at first 1.97 to 2.25 Å away) move about 0.2 Å outwards. At a charge of −3, with one unpaired electron and 89% of the atoms' spin on two O, its 6 nearest O (at first 1.97 to 2.25 Å away) move about 0.15 Å outwards. At a charge of −2, its 6 nearest O (at first 1.97 to 2.25 Å away) move by up to 0.2 Å outwards and 0.1 Å inwards, and two O have formed a bond of 1.51 Å. At a charge of −1, with one unpaired electron and 96% of the atoms' spin on two O, one O atom nearby moves 2.2 Å, and then has 1 O at 1.39 Å. At a charge of 0, one O atom nearby moves 2.0 Å, into the empty site, and then has 2 O at 1.45 to 1.50 Å.", "These energies put the crystal 58 meV per atom above its competing phases of other formulas, so it is taken as level with them, which narrows the chemical potentials' range or fixes them.", "At a charge of −3 the defect can capture a hole from the valence-band top, which frees 3.57 eV. The energy that the atoms then give to phonons is uncertain, since before they move the captured carrier may lie partly in a band, so it isn't given, and nor is what follows from it. Any error in HSE06's gap passes into these energies. The hole is taken from its band's edge, though by this method it first traps itself in this crystal, by 0.84 eV, which would lower the zero-phonon line by as much.", "At a charge of 0 at least one starting structure didn't settle, or rearranged the whole cell, and is left out. At a charge of −2 or above, the vacancy's holes can bond the anions around it in many ways. So further starting structures brought those anions together, or moved one towards the empty site. The most promising new structures, if any, were also relaxed in r²SCAN, and count where it finds them clearly lower. A still lower one isn't ruled out.", "Where this defect's charge is +2 or +1, an atom has left its site, or a carrier lies some way off, so the defect has no clear centre. The size correction's point charge is then put at whichever of several places, among the defect's parts, makes the correction largest. One point charge describes so extended a defect only roughly, so those energies and their levels are less sure.", "With the Fermi level at the valence-band top, Si on Zr's site and a distant vacancy of Si together may cost less, so there this vacancy may turn into such a pair.", "O₂ is taken as no richer than at 1000 K and 1 bar, and all else is at 0 K. With the Fermi level less than 1.73 eV below the conduction-band bottom its energy is below zero, so it would form until it had pushed the Fermi level back. No growth is in equilibrium with so unstable a crystal. Its own atoms' chemical potentials are on average 0.06 eV higher than those that are used, and one element's may be many times that, which would shift the formation energies, but not the levels.", "The size correction reaches 5.3 eV, so the energy at a charge of −2, −3 and −4 is less sure. The level (+2/+1) lies inside r²SCAN's own valence band, and would leave the gap if it moved with that edge to HSE06's. By this method, the last hole at a charge of +2 is bound hardly more deeply, if at all, than one that traps itself in the perfect crystal, which gains 0.84 eV with its self-interaction avoided. So it may belong or pass to the host, and that charge may not be stable. Its structure at a charge of +2 and +1 isn't described here, and may differ by bonds that are broken or made. Only the nearest neighbours are listed, so longer bonds may be left out. HSE06 often makes so wide a gap too narrow, by a few tenths of an eV or, in the widest, by over 2 eV, so levels may lie further from one edge or both than is given, and one just inside the true gap may be missed. The edges' error also passes into the formation energies of charged states, and of those with a shallow or localised carrier.", "At one or more charges, the potentials at the distant atoms, on which the correction for the supercell's size is aligned, disagree among themselves. So that correction is unusually uncertain there, and the values that it's likeliest to spoil aren't given."], "on_the_method": {"known_error": "This sort of defect wasn't checked systematically, but donors' levels deeper than 0.1 eV were 0.4 eV from measured ones on average, and anion vacancies' 0.6 eV; formation energies were 0.5 eV off for Schottky and Frenkel pairs, nearly all in halides, and a like calculation of neutral oxygen vacancies was 0.8 eV off."}}, "run_times": {"this_property": ["Our DFT code, r²SCAN single point (18 atoms, 45 k-points): 8 s on 4 vCPUs (Intel Xeon 6975P-C).", "Our DFT code, HSE06 single point with band energies (18 atoms, 24 k-points, bands at 3 k-points): 52 s on 16 vCPUs (Intel Xeon).", "Our DFT code, r²SCAN single point with band energies (18 atoms, 90 k-points, bands at 4 k-points): 53 s on 4 vCPUs (AMD EPYC 7R43).", "Our DFT code, r²SCAN DFPT Γ-point phonons, permittivity and Born charges with their ground state (18 atoms, 45 k-points, further k-points of its own for the field's response): 26 s on 16 vCPUs (AMD EPYC).", "pydefect, finite-size charge corrections, 47 runs: 2 to 3 s each on 4 vCPUs, summing to 1.8 min.", "Its runs, timed or not, include those on the perfect crystal, and any on an element, but not those behind its hull of competing phases."]}}